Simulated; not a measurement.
{"formula": "BaCd2As2", "space_group": "P-3m1", "property": "point defect", "of": {"defect": "interstitial As"}, "method": {"name": "HSE06 supercell at one k-point, with the atoms held where r²SCAN+rVV10 left them after a search in PBEsol, and corrected for its size", "program": "VASP 6.6.1, with our DFT code for the band gap and the permittivities, and pydefect 0.10.1 for the correction"}, "notes": ["Charges from +3 to −3 were calculated, in a supercell of 50 atoms whose images lie 11.0 Å apart. There, at one mean-value k-point, away from Γ, VASP relaxed 25 defect structures with PBEsol, and then, with r²SCAN+rVV10, the best at each charge that the defect held. A relaxation stops, often at its first step in the second functional, once it is predicted to gain under 4 meV more in the first or 8 meV in the second, and that gain is counted. One that runs out of steps may have up to 50 meV left. The size correction (after Kumagai and Oba) uses a static permittivity of 19 to 23 by axis.", "Each charge's spin was chosen at a k-point that splits degenerate levels, and in PBEsol unless another came close there, so a higher one may be the true one. Only its likeliest places were calculated, so a lower one may have been missed. Only the nearest neighbours are listed, so longer bonds may be left out."], "caution": "Some of these results are doubtful; see the notes after them.", "values": {"host_band_gap_eV": 0.98, "stable_charges": [3, 2, 1, -1], "further_charges_may_be_stable": true, "transition_levels": [{"charges": "+3/+2", "above_valence_band_eV": 0.11, "below_conduction_band_eV": 0.87}, {"charges": "+2/+1", "above_valence_band_eV": 0.11, "below_conduction_band_eV": 0.87}, {"charges": "+1/-1", "above_valence_band_eV": 0.62, "below_conduction_band_eV": 0.36}]}, "structure": {"cell": {"a": 4.521, "c": 7.688}, "sites": [["Ba", "1a", 0, 0, 0], ["Cd", "2d", "1/3", "2/3", 0.3708], ["As", "2d", "1/3", "2/3", 0.7367]], "relaxed_in": "r²SCAN+rVV10", "starting_structure": "a calculated one from the Materials Project"}, "ground_state": {"method": "r²SCAN+rVV10", "program": "our DFT code", "energy_above_hull_meV_per_atom": 0, "magnetic_order": "none"}, "notes_on_the_results": {"notes": ["VASP then ran HSE06 on five of the defect's structures and on the perfect cell, with the atoms held. Those are the states that were stable in r²SCAN or might become so, and the hybrid hasn't tested any other charge. The valence-band top is the perfect cell's highest level, moved by r²SCAN's step from its k-point to the true top, and the gap of 1.0 eV is HSE06's by our DFT code.", "As the Fermi level rises through the gap, the defect's charge goes from +3 to +2, then +1, then −1. (+3/+2) lies 0.11 eV above the valence-band top and 0.87 eV below the conduction-band bottom. (+2/+1) lies 0.11 eV above the valence-band top and 0.87 eV below the conduction-band bottom. (+1/−1) lies 0.62 eV above the valence-band top and 0.36 eV below the conduction-band bottom. It takes more than one electron at once, but there the charge 0 lies 0.02 eV higher, so near that a negative U isn't shown.", "Counting from the valence-band top, the study from r²SCAN+rVV10's energies, in the same gap, has (+3/+2) at 0.04 eV; (+2/+1) at 0.06 eV; (+1/0) at 0.55 eV; (0/−1) at 0.56 eV.", "At a charge of −1, it has 1 As at 2.37 Å and 3 Cd at 2.52 to 2.86 Å, and one Cd atom has moved 0.7 Å away from it. At a charge of +1, it has 2 As at 2.55 Å and 2 Cd at 2.63 Å, and 2 Cd atoms have moved 0.7 Å away from it. At a charge of +2, with one unpaired electron and 33% of the atoms' spin on one As, it has 3 As at 2.68 Å, 4 Cd at 2.91 to 3.26 Å and 1 Ba at 3.21 Å. At a charge of +3, it has 3 As at 2.65 Å and 6 Cd at 2.96 to 3.20 Å.", "That near the valence-band top, and at so high a charge, (+3/+2) and (+2/+1) may not lie in the gap at all, given the error of the correction for the cell's size. The search stops at a charge of +3, though the defect has more electrons to lose. So a level may be missing where the Fermi level is low. Not every starting structure settled in the search for a distortion that traps an electron at a charge of +1, so a lower state at a charge of 0 may have been missed.", "The charge +2 is stable by only 0.01 eV, which is within this method's error, so it may not be stable at all.", "The remaining notes are on the crystal's structure and ground state.", "Learned potentials relaxed some other structures of this formula and put them higher, and DFT didn't calculate them, so one may still be lower.", "At its size, the gap in r²SCAN+rVV10 is typically 20 to 40% too narrow, by our tests, and can be under half the real one."], "on_the_method": {"known_error": "This sort of defect wasn't checked systematically, but donors' levels deeper than 0.1 eV were 0.3 eV from measured ones on average, and anion vacancies' 0.5 eV."}}, "run_times": {"this_property": ["Our DFT code, r²SCAN single point, 2 runs (5 atoms): 4 s (75 k-points) and 6 s (320 k-points) on 4 vCPUs (AMD EPYC).", "Our DFT code, r²SCAN single point with band energies, 5 runs (5 atoms, 196 k-points): from 5 s (bands at 6 k-points) to 11 s (bands at 118 k-points) on 4 vCPUs (AMD EPYC), summing to 35 s.", "Our DFT code, HSE06 single point with band energies (5 atoms, 144 k-points, bands at 1 k-point): 22 s on 16 vCPUs (AMD EPYC).", "Our DFT code, r²SCAN single point with band energies (5 atoms, 196 k-points, bands at 4 k-points): 13 s on 4 vCPUs (Intel Xeon).", "Our DFT code, r²SCAN DFPT Γ-point phonons, permittivity and Born charges with their ground state (5 atoms, 320 k-points, 845-point k-mesh for the density and further k-points of its own for the field's response): 42 s on 16 vCPUs (AMD EPYC).", "pydefect, finite-size charge corrections, 33 runs: 2 to 3 s each on 4 vCPUs, summing to 82 s.", "Its runs, timed or not, include those on the perfect crystal, and the semilocal search for the defect's structures."]}}